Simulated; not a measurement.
{"formula": "RbNaTiO3", "space_group": "C2/c", "property": "infrared spectrum", "method": {"name": "r²SCAN, from the harmonic vibrations at Γ and the Born charges", "program": "dft", "known_error": "In our tests of r²SCAN on 200 measured infrared and Raman lines of 41 crystals, half of the frequencies were within 1.6% and nine in ten within 7%, soft ones worst, but no intensity was compared with a measurement."}, "notes": ["By symmetry, the optical modes are 7Ag + 11Bg, seen in Raman spectra alone; and 6Au + 9Bu, seen in infrared spectra alone.", "Only a few kinds of bond are examined in naming a mode's motion, so it may also stretch others.", "The lines are at their harmonic, transverse frequencies. Stability away from Γ wasn't calculated. Intensities are areas, averaged over directions and for a mole of the formula as it's written. A relative one has the largest as 100, and is null where symmetry forbids the line. Brackets give the direction of the field that is absorbed. Only the main shares of the kinetic energy are given.", "The remaining notes are on the crystal's structure and ground state.", "In a wide-gap oxide of Ti, V, Nb, Ta, Mo or W, the gap in r²SCAN is typically 0 to 15% below the measured edge of absorption, by our tests."], "values": {"infrared_active_lines": 15, "strongest_line_cm-1": 355, "its_intensity_km_per_mol": 1433, "total_intensity_km_per_mol": 3842, "highest_polar_longitudinal_frequency_cm-1": 863, "lines": [{"frequency_cm-1": 36, "symmetry": "Bg", "relative_intensity": null, "raman_active": true, "kinetic_energy": "Rb 55%, O 36%"}, {"frequency_cm-1": 74, "symmetry": "Ag", "relative_intensity": null, "raman_active": true, "kinetic_energy": "Rb 99%"}, {"frequency_cm-1": 98, "symmetry": "Au (∥ b)", "relative_intensity": 3, "raman_active": false, "kinetic_energy": "Rb 57%, O 24%, Ti 16%"}, {"frequency_cm-1": 98, "symmetry": "Bg", "relative_intensity": null, "raman_active": true, "kinetic_energy": "Rb 95%"}, {"frequency_cm-1": 99, "symmetry": "Bu (⊥ b)", "relative_intensity": 2, "raman_active": false, "kinetic_energy": "Rb 56%, O 17%, Ti 16%"}, {"frequency_cm-1": 110, "symmetry": "Bu (⊥ b)", "relative_intensity": 0, "raman_active": false, "kinetic_energy": "Rb 49%, O 24%, Ti 16%"}, {"frequency_cm-1": 138, "symmetry": "Bg", "relative_intensity": null, "raman_active": true, "kinetic_energy": "O 51%, Rb 44%"}, {"frequency_cm-1": 168, "symmetry": "Ag", "relative_intensity": null, "raman_active": true, "kinetic_energy": "O 100%"}, {"frequency_cm-1": 171, "symmetry": "Bu (⊥ b)", "relative_intensity": 3, "raman_active": false, "kinetic_energy": "O 56%, Na 24%"}, {"frequency_cm-1": 209, "symmetry": "Bg", "relative_intensity": null, "raman_active": true, "kinetic_energy": "Ti 68%, O 29%"}, {"frequency_cm-1": 214, "symmetry": "Ag", "relative_intensity": null, "raman_active": true, "kinetic_energy": "Na 87%"}, {"frequency_cm-1": 222, "symmetry": "Bu (⊥ b)", "relative_intensity": 4, "raman_active": false, "kinetic_energy": "Na 49%, O 36%"}, {"frequency_cm-1": 231, "symmetry": "Au (∥ b)", "relative_intensity": 6, "raman_active": false, "kinetic_energy": "Na 85%"}, {"frequency_cm-1": 231, "symmetry": "Bg", "relative_intensity": null, "raman_active": true, "kinetic_energy": "Na 91%"}, {"frequency_cm-1": 234, "symmetry": "Bg", "relative_intensity": null, "raman_active": true, "kinetic_energy": "Na 91%"}, {"frequency_cm-1": 241, "symmetry": "Bu (⊥ b)", "relative_intensity": 11, "raman_active": false, "kinetic_energy": "O 74%, Na 25%"}, {"frequency_cm-1": 265, "symmetry": "Bg", "relative_intensity": null, "raman_active": true, "kinetic_energy": "O 86%"}, {"frequency_cm-1": 280, "symmetry": "Bu (⊥ b)", "relative_intensity": 5, "raman_active": false, "kinetic_energy": "Na 53%, O 35%"}, {"frequency_cm-1": 291, "symmetry": "Ag", "relative_intensity": null, "raman_active": true, "kinetic_energy": "Ti 60%, O 28%"}, {"frequency_cm-1": 333, "symmetry": "Bu (⊥ b)", "relative_intensity": 33, "raman_active": false, "kinetic_energy": "O 97%", "motion": "stretches Ti–O"}, {"frequency_cm-1": 338, "symmetry": "Bg", "relative_intensity": null, "raman_active": true, "kinetic_energy": "O 80%, Ti 18%"}, {"frequency_cm-1": 355, "symmetry": "Bu (⊥ b)", "relative_intensity": 100, "raman_active": false, "kinetic_energy": "O 62%, Ti 34%", "motion": "stretches Ti–O"}, {"frequency_cm-1": 402, "symmetry": "Ag", "relative_intensity": null, "raman_active": true, "kinetic_energy": "O 100%", "motion": "stretches Ti–O"}, {"frequency_cm-1": 407, "symmetry": "Au (∥ b)", "relative_intensity": 0, "raman_active": false, "kinetic_energy": "O 89%"}, {"frequency_cm-1": 425, "symmetry": "Au (∥ b)", "relative_intensity": 1, "raman_active": false, "kinetic_energy": "O 92%"}, {"frequency_cm-1": 445, "symmetry": "Bg", "relative_intensity": null, "raman_active": true, "kinetic_energy": "Ti 64%, O 33%"}, {"frequency_cm-1": 508, "symmetry": "Bg", "relative_intensity": null, "raman_active": true, "kinetic_energy": "O 96%", "motion": "stretches Ti–O"}, {"frequency_cm-1": 571, "symmetry": "Bu (⊥ b)", "relative_intensity": 39, "raman_active": false, "kinetic_energy": "O 52%, Ti 48%", "motion": "stretches Ti–O"}, {"frequency_cm-1": 607, "symmetry": "Bg", "relative_intensity": null, "raman_active": true, "kinetic_energy": "O 77%, Ti 23%", "motion": "stretches Ti–O"}, {"frequency_cm-1": 640, "symmetry": "Ag", "relative_intensity": null, "raman_active": true, "kinetic_energy": "O 94%", "motion": "stretches Ti–O"}, {"frequency_cm-1": 666, "symmetry": "Au (∥ b)", "relative_intensity": 14, "raman_active": false, "kinetic_energy": "O 89%", "motion": "stretches Ti–O"}, {"frequency_cm-1": 777, "symmetry": "Au (∥ b)", "relative_intensity": 45, "raman_active": false, "kinetic_energy": "O 77%, Ti 23%", "motion": "stretches Ti–O"}, {"frequency_cm-1": 813, "symmetry": "Ag", "relative_intensity": null, "raman_active": true, "kinetic_energy": "O 75%, Ti 25%", "motion": "stretches Ti–O"}]}, "structure": {"cell": {"a": 5.879, "b": 10.965, "c": 5.54, "beta": 92.3}, "sites": [["Rb", "4e", 0, 0.2326, 0.25], ["Na", "4e", 0, 0.9244, 0.25], ["Ti", "4e", 0, 0.5517, 0.25], ["O", "4e", 0, 0.7118, 0.25], ["O", "8f", 0.2146, 0.4924, 0.4985]], "relaxed_in": "r²SCAN", "starting_structure": "a calculated one from the Materials Project"}, "ground_state": {"method": "r²SCAN", "program": "dft", "energy_above_hull_meV_per_atom": 0, "magnetic_order": "none"}, "notes_on_the_results": {"notes": ["The Born charges, as means over directions and each element's atoms, are 1.23 for Rb, 1.15 for Na, 3.65 for Ti and −2.01 for O. A line's dipole needn't follow from the mean Born charges, since their principal values run from 2.44 to 5.43 for Ti and from −3.37 to −0.99 for O."]}, "run_times": {"this_property": ["r²SCAN DFPT Γ-point phonons, permittivity and Born charges with their ground state (12 atoms, 60 k-points, further k-points of its own for the field's response): 4 s on one H100 GPU."]}}